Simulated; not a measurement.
{"formula": "C15H10BrClO2S", "space_group": "P-1", "property": "relaxed structure and formation energy", "method": {"name": "r²SCAN+rVV10", "program": "dft", "known_error": "On molecular and organic crystals with hydrogen in our tests, none with a Hubbard U, it put 14 formation energies 0.1 eV per atom below their measured enthalpies, and made volumes 5% too small, on average. Its competing phases and elements may have used any of our builds. Put on one zero, their energies agreed within 0.13 meV per atom in nine of ten, but about one magnetic run in fifty ended in another state."}, "notes": ["The hull is built from a list of measured and predicted phases of these elements, in the same method. Most of those were relaxed by a learned potential and then loosely by DFT, which in a few left the potential's cell as it was.", "The formation energy leaves out zero-point energy, which matters with so much hydrogen.", "The cohesive energy is relative to free atoms, and not to free molecules.", "An organic compound can lie far above the hull and still keep, since its bonds change only over high barriers.", "The groups are judged by their atoms' distances, and leave out bonds to metals.", "A label such as C1 counts that element's sites, in the structure's order.", "The formation energy is relative to graphite, H₂ molecules, O₂ molecules, orthorhombic S₈, solid Br₂ and Cl₂ molecules.", "Our list of phases has no other structure of this formula, so none was compared.", "In a crystal of molecules, the gap in r²SCAN+rVV10 was typically 35 to 45% narrower than by G₀W₀ in our tests."], "structure": {"cell": {"a": 6.356, "b": 9.67, "c": 11.663, "alpha": 99.69, "beta": 91.28, "gamma": 104.35}, "sites": [["C", "2i", 0.0159, 0.4392, 0.2924], ["C", "2i", 0.0513, 0.9789, 0.8322], ["C", "2i", 0.0737, 0.2321, 0.8894], ["C", "2i", 0.1434, 0.7969, 0.0854], ["C", "2i", 0.1728, 0.122, 0.8483], ["C", "2i", 0.1678, 0.0507, 0.1451], ["C", "2i", 0.1699, 0.3771, 0.3496], ["C", "2i", 0.2651, 0.9407, 0.1032], ["C", "2i", 0.3032, 0.2923, 0.3061], ["C", "2i", 0.3399, 0.3362, 0.5014], ["C", "2i", 0.3525, 0.8072, 0.4673], ["C", "2i", 0.4072, 0.3367, 0.6146], ["C", "2i", 0.418, 0.2642, 0.4037], ["C", "2i", 0.4238, 0.8097, 0.5811], ["C", "2i", 0.4355, 0.7373, 0.3705], ["H", "2i", 0.032, 0.5513, 0.3347], ["H", "2i", 0.0469, 0.4354, 0.2006], ["H", "2i", 0.1284, 0.8916, 0.8043], ["H", "2i", 0.1527, 0.6214, 0.703], ["H", "2i", 0.2164, 0.7104, 0.0495], ["H", "2i", 0.3431, 0.1479, 0.8303], ["H", "2i", 0.3422, 0.3922, 0.6884], ["H", "2i", 0.3594, 0.8672, 0.654], ["H", "2i", 0.3726, 0.7394, 0.2839], ["H", "2i", 0.4341, 0.9675, 0.0825], ["O", "2i", 0.1885, 0.4036, 0.4683], ["O", "2i", 0.4501, 0.766, 0.8664], ["S", "2i", 0.3198, 0.2365, 0.1563], ["Br", "2i", 0.246, 0.4266, 0.9162], ["Cl", "2i", 0.1493, 0.8924, 0.4432]], "relaxed_in": "r²SCAN+rVV10", "before_relaxation": {"source": "a measured one from the Crystallography Open Database", "space_group": "P-1", "cell": {"a": 6.419, "b": 9.919, "c": 11.775, "alpha": 100.68, "beta": 92.11, "gamma": 104.17}, "sites": [["C", "2i", 0.0167, 0.4303, 0.2929], ["C", "2i", 0.0474, 0.9829, 0.8298], ["C", "2i", 0.0709, 0.2301, 0.89], ["C", "2i", 0.1412, 0.799, 0.0824], ["C", "2i", 0.1662, 0.1227, 0.8464], ["C", "2i", 0.1669, 0.0468, 0.1456], ["C", "2i", 0.1724, 0.3694, 0.349], ["C", "2i", 0.2604, 0.9393, 0.1009], ["C", "2i", 0.303, 0.2865, 0.306], ["C", "2i", 0.344, 0.3314, 0.5004], ["C", "2i", 0.3526, 0.8084, 0.4682], ["C", "2i", 0.4131, 0.3336, 0.6131], ["C", "2i", 0.4189, 0.2601, 0.4035], ["C", "2i", 0.4242, 0.8123, 0.5815], ["C", "2i", 0.4324, 0.7384, 0.3725], ["H", "2i", 0.0332, 0.5287, 0.3328], ["H", "2i", 0.0445, 0.428, 0.2114], ["H", "2i", 0.1119, 0.908, 0.8018], ["H", "2i", 0.1304, 0.6255, 0.7026], ["H", "2i", 0.2039, 0.7242, 0.0514], ["H", "2i", 0.3119, 0.1448, 0.8279], ["H", "2i", 0.3573, 0.3821, 0.6775], ["H", "2i", 0.3693, 0.8616, 0.6456], ["H", "2i", 0.3797, 0.7402, 0.2965], ["H", "2i", 0.4064, 0.9613, 0.0828], ["O", "2i", 0.1932, 0.3975, 0.4678], ["O", "2i", 0.4564, 0.7738, 0.8638], ["S", "2i", 0.3157, 0.2285, 0.1572], ["Br", "2i", 0.2394, 0.4205, 0.9171], ["Cl", "2i", 0.152, 0.8925, 0.4441]]}}, "values": {"formation_energy_eV_per_atom": -0.072, "energy_above_hull_meV_per_atom": 270, "cohesive_energy_eV_per_atom": 5.09, "band_gap_eV": 3.59, "gap_is_direct": false, "least_direct_gap_eV": 3.61, "density_g_per_cm3": 1.8, "volume_Å3_per_atom": 11.38, "magnetic_order": "none", "covalent_groups_of_non_metals_per_formula_unit": {"C15H10BrClO2S": 1}, "dimensions_of_bonding": 0, "is_polar": false, "nearest_neighbours_Å": {"C–H": 1.08, "C–O": 1.36, "C–C": 1.37, "O–S": 1.5, "C–Cl": 1.74, "C–Br": 1.9}, "neighbours": {"C1": "3 H at 1.09 Å and 1 C at 1.47 Å", "C2, C4, C5, C8, C12, C14 and C15": "1 H at 1.08 to 1.09 Å and 2 C at 1.38 to 1.40 Å (C–C–C 117 to 120°)", "C3": "2 C at 1.39 Å (122° apart) and 1 Br at 1.90 Å", "C6 and C9": "2 C at 1.37 to 1.44 Å (107 to 121° apart) and 1 S at 1.75 to 1.80 Å", "C7 and C10": "1 O at 1.36 to 1.37 Å and 2 C at 1.37 to 1.47 Å", "C11": "2 C at 1.39 and 1.40 Å (123° apart) and 1 Cl at 1.74 Å", "C13": "3 C (1 at 1.39, 1 at 1.40 and 1 at 1.44 Å)", "H1, H2, H3, H4, H5, H6, H7, H8, H9 and H10": "1 C at 1.08 to 1.09 Å", "O1": "2 C at 1.36 and 1.37 Å (107° apart)", "O2": "1 S at 1.50 Å", "S": "1 O at 1.50 Å and 2 C at 1.75 and 1.80 Å", "Br": "1 C at 1.90 Å", "Cl": "1 C at 1.74 Å"}, "lowest_mixture_of_other_formulas": [{"formula": "C", "share_of_atoms": 0.467}, {"formula": "CH4", "space_group": "I-43m", "share_of_atoms": 0.167, "formation_energy_eV_per_atom": -0.258, "structure_is_from": "the Materials Project"}, {"formula": "(H3O)Br", "space_group": "R3m", "share_of_atoms": 0.167, "formation_energy_eV_per_atom": -0.827, "structure_is_from": "the Materials Project"}, {"formula": "(H3O)Cl", "space_group": "R3m", "share_of_atoms": 0.167, "formation_energy_eV_per_atom": -0.969, "structure_is_from": "the Materials Project"}, {"formula": "S", "share_of_atoms": 0.033}], "energy_above_that_mixture_meV_per_atom": 270}, "measured": ["Measured at 173 K: a = 6.419 Å, b = 9.919 Å, c = 11.775 Å, α = 100.68°, β = 92.11° and γ = 104.17° (Choi et al., Acta Crystallographica E, 2012; COD 2235401). The relaxed volume is 4.0% smaller. In the measured cell, the relaxed fractional coordinates put every atom but H within 0.10 Å of its measured place, and every H within 0.23 Å. A measured place of H is often rough, above all where it was found with X-rays, which hardly see H and put it too near the atom that it is bonded to."], "notes_on_the_results": {"notes": ["DFT reaches this structure both by itself and after a learned potential has taken the relaxation's first steps. No distortion of lower symmetry was looked for, except any that an order of spins or orbitals brings, so the crystal may be unstable against one.", "The strongest bonds, judged by their lengths, form separate C₁₅H₁₀O₂SBrCl groups, and the shortest contact between those is H–H at 2.24 Å. Between atoms other than H it is C–O at 3.27 Å.", "No moments survive from a start with parallel spins.", "The band gap is indirect, from the zone-boundary point k = (0, 0, 0.5) to the zone-boundary point k = (0, 0.5, −0.5). The least direct gap lies at the zone-boundary point k = (0, 0.5, −0.5). Here k is in the reciprocal axes of the conventional cell."]}, "run_times": {"relaxation_and_ground_state": ["The learned potential PET-MAD, first guess at the structure, which DFT may not use (60 atoms): 25 s on 4 vCPUs (Intel Xeon).", "r²SCAN+rVV10 single point, 2 runs (60 atoms, spin-polarised): 11 s (18 k-points) and 12 s (12 k-points) on 16 vCPUs (AMD EPYC).", "r²SCAN+rVV10 relaxation, 3 runs (60 atoms): from 19 s (12 k-points, 11 steps) to 32 s (72 k-points, 2 steps) on 16 vCPUs, summing to 78 s.", "r²SCAN+rVV10 single point with band energies, 2 runs (60 atoms, 18 k-points): 15 s (bands at 45 k-points) and 30 s (bands at 90 k-points) on 16 vCPUs (AMD EPYC).", "Together these used 41 vCPU-minutes."]}}